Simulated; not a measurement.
{"title": "Diffusion of Au through RuTi, by Ti vacancies", "series": ["Au in intermetallic compounds, on a host atom's site", "Guests in RuTi, on the Ti site"], "method": "Plane-wave PAW DFT in our DFT code, in a neutral periodic cell of the ideal crystal, of fixed size, at 0 K, with no zero-point energy or spin–orbit coupling. The learned potential PET-OMat-S 1.0 proposed starting structures, and gives none of the values. r²SCAN relaxed them with quicker settings: a 2×2×2 k-mesh, a smearing of 0.2 eV, coarser grids, larger cores for a host's late metals, and plane waves that fade out around 390 eV. r²SCAN's energies are single points at those structures, on a 5×5×5 mesh (interpolated from a coarser one) with that cutoff at 450 eV and a search for lower electronic and magnetic states, and are extrapolated from a smearing of 0.1 eV to none. PBEsol, RPBE and optB86b-vdW gave single points on the coarse mesh, with spin only where r²SCAN has moments and with those structures stretched to each one's own lattice, and take r²SCAN's correction for the mesh.", "search": "The potential found 15 forms and tried 44 paths between them. r²SCAN then made 14 relaxations, screened the saddles that could matter by single points, and made 4 climbing-image elastic bands, from bent starts. No saddle's vibrations were calculated. The search allows one vacancy, within 5.6 Å of the guest, and at most one host atom on a wrong site, so it leaves out clusters of vacancies. This is diffusion through the perfect lattice, while in a real film grain boundaries are often much faster.", "definitions": "The migration barrier is the highest saddle of the lowest path found on which the guest can travel without end, over the defect's lowest form. The pair has to travel as a whole, so the vacancy must also get round the guest, or leave it and come back. A binding energy is positive where the two attract. The activation energies are the highest saddle over the lone guest on its site, with and without the cost of making the vacancy, and hold at low temperature while few guests are paired. But where a vacancy costs less than the binding energy, most guests on these sites are paired in equilibrium, so the one with equilibrium vacancies counts from the pair, and equals the migration barrier. Clusters aren't allowed for. A guest that prefers another sort of site has to pay that difference too. A removed host atom goes to a reservoir at either of two limits. Each is where the host meets that pure element (hexagonal close-packed Ru; hexagonal close-packed Ti) or, if that comes first, where the other element's vacancies cost nothing. Each method has its own limits, which are named as in r²SCAN. These are outer bounds, which ignore antisites, the host's other compounds and any that the guest would form. A relaxation volume is by how much the defect would swell a free crystal, and directions are on the conventional cell's three axes.", "known_errors": "Against measurements, the main method's activation energies with equilibrium vacancies, taken at a pure element's chemical potential or midway between the two and not at these records' narrower limits, were 51% off on average (2.25 eV, and at worst 101% too high, for Mo in MoSi₂) for 10 cases in TiC, ZrC, NbC, NiAl, MoSi₂, TiSi₂, CoSi₂ and TiN, and 9 were too high. That misses our mark for the values. The other functionals erred alike. The cell's size and the search's limits explain a part. The rest, which wasn't tested, is probably that real samples are off stoichiometry, and diffuse by clusters of defects or along boundaries. So diffusion in a real film may be many decades faster. The barrier wasn't checked apart from the other terms. In tests, a final mesh 1.6 times as dense moved 9 barriers by 0.01 eV on average (0.4% of their size, and 0.03 eV at most), and 21 vacancies' formation energies by 0.03 eV on average (1.4% of their size, and 0.13 eV at most). Cells of twice the size moved 14 barriers by 0.09 eV on average (3.0% of their size, and 0.39 eV at most), and 12 vacancies' formation energies by 0.07 eV on average (2.3% of their size, and 0.29 eV at most). VASP in our DFT code's place moved 7 barriers by 0.01 eV on average (0.3% of their size, and 0.02 eV at most), and 4 vacancies' formation energies by 0.01 eV on average (0.3% of their size, and 0.02 eV at most). The search can miss a lower path or form. Of 53 routes that a test searched again, twice as hard and with other potentials, 4 ended with a saddle or a resting form over 0.1 eV lower, and 2 with one that much higher, by up to 23% of the barrier. Binding energies are less sure in proportion. The denser mesh moved 7 of them by 0.03 eV on average (9% of their size, and 0.06 eV at most), and the larger cells moved 10 by 0.04 eV (10%, and 0.14 eV at most).", "doubts": ["Some of these results are doubtful; see the notes after them."], "host": {"name": "RuTi", "structure": "CsCl type", "space_group": "Pm-3m (221)", "r²SCAN lattice constants, Å": [3.066, 3.066, 3.066], "r²SCAN bulk modulus, GPa": 229, "supercell": "108 sites, at least 13.01 Å from their images", "formation energy, eV per atom": {"r²SCAN": -0.85, "PBEsol": -0.75, "RPBE": -0.74, "optB86b-vdW": -0.76}, "r²SCAN mean Bader charges, e": {"Ru": -1.45, "Ti": 1.45}, "r²SCAN chemical potentials, in eV from the pure elements'": {"Ru-rich": {"Ru": 0.0, "Ti": -1.7}, "Ti-rich": {"Ru": -1.7, "Ti": 0.0}}}, "values": {"migration barrier, eV": {"r²SCAN": 2.55, "PBEsol": 2.65, "RPBE": 2.37, "optB86b-vdW": 2.52}, "vacancy's formation energy, eV": {"against pure Ti": {"r²SCAN": 3.86, "PBEsol": 3.66, "RPBE": 3.38, "optB86b-vdW": 3.44}, "Ru-rich": {"r²SCAN": 2.16, "PBEsol": 2.15, "RPBE": 1.9, "optB86b-vdW": 1.91}, "Ti-rich": {"r²SCAN": 3.86, "PBEsol": 3.66, "RPBE": 3.38, "optB86b-vdW": 3.44}}, "activation energy with equilibrium vacancies, eV": {"Ru-rich": {"r²SCAN": 4.97, "PBEsol": 5.22, "RPBE": 4.57, "optB86b-vdW": 4.84}, "Ti-rich": {"r²SCAN": 6.67, "PBEsol": 6.73, "RPBE": 6.05, "optB86b-vdW": 6.37}}, "binding energy of the lowest pair, eV": {"r²SCAN": -0.26, "PBEsol": -0.41, "RPBE": -0.31, "optB86b-vdW": -0.42}, "activation energy at a fixed concentration of vacancies, eV": {"r²SCAN": 2.81, "PBEsol": 3.07, "RPBE": 2.67, "optB86b-vdW": 2.93}, "r²SCAN binding energy of a pair 5.31 Å apart, partly with the quicker settings, eV": -0.26, "the path's highest hop that moves the guest": {"in which": "the guest moves 3.01 Å", "its top over the lowest pair, eV": {"r²SCAN": 2.5, "PBEsol": 2.65, "RPBE": 2.29, "optB86b-vdW": 2.52}}, "directions": "That barrier is for travel in all three dimensions.", "agreement": "r²SCAN, PBEsol, RPBE and optB86b-vdW put the migration barrier from 2.37 to 2.65 eV, a spread of 11% of r²SCAN's value."}, "rates": {"about": "Each is log₁₀ of a rate in s⁻¹, as ν exp(−E/kT) with that functional's energy. ν is 5.5 THz, the frequency in a sine-shaped well of the limiting hop's r²SCAN height, length and mass. That leaves out the entropy and the number of equivalent hops, which can add two or more decades, and an error of 0.1 eV is 0.75 decades at 400 °C.", "one pair's passages over the highest saddle": {"100 °C": {"r²SCAN": -21.7, "PBEsol": -23.1, "RPBE": -19.2, "optB86b-vdW": -21.3}, "400 °C": {"r²SCAN": -6.4, "PBEsol": -7.1, "RPBE": -5.0, "optB86b-vdW": -6.1}, "800 °C": {"r²SCAN": 0.8, "PBEsol": 0.3, "RPBE": 1.6, "optB86b-vdW": 0.9}}}, "the lowest form, in r²SCAN": {"form": "The guest is on a site of Ti, 0.02 Å from its centre. Empty site: Ti (4.3 Å from the guest).", "guest's nearest atoms' distances, Å": {"Ru": [2.75, 2.75, 2.76, 2.76, 2.76, 2.76, 2.77, 2.77], "Ti": [2.96, 2.96, 2.97, 2.97, 2.99, 2.99]}, "guest's Bader charge, e": -0.83, "guest's Bader volume, Å³": 18.2, "guest's moment, μB": 0.0, "relaxation volume, Å³": -3.7, "atoms around the guest (x y z from it, Å)": "Ru 1.58 1.62 1.57; Ru 1.58 -1.62 1.57; Ru -1.61 -1.59 1.59; Ru -1.61 1.59 1.59; Ru 1.59 -1.59 -1.60; Ru 1.59 1.59 -1.60; Ru -1.61 1.59 -1.60; Ru -1.61 -1.59 -1.60; Ti 0.00 -2.96 0.00; Ti 0.00 2.96 0.00; Ti 0.08 0.00 2.97; Ti 2.97 0.00 0.08; Ti -0.01 0.00 -2.99; Ti -2.99 0.00 -0.01"}, "the highest saddle, in r²SCAN": {"on a hop in which": "an atom of Ti moves 2.88 Å", "that atom's nearest atoms' distances, Å": {"Ru": [2.35, 2.35, 2.4, 2.4]}, "guest's nearest atoms' distances, Å": {"Ru": [2.73, 2.73, 2.74, 2.74, 2.78, 2.78, 2.8, 2.8], "Ti": [2.94, 2.99, 3.02, 3.02, 3.04, 3.28]}, "guest's Bader charge, e": -0.79, "guest's Bader volume, Å³": 18.7, "guest's moment, μB": 0.0, "relaxation volume, Å³": 1.9, "atoms around the guest (x y z from it, Å)": "Ru 1.78 -1.38 -1.55; Ru -1.78 -1.39 -1.55; Ru 1.61 -1.52 1.61; Ru -1.61 -1.52 1.61; Ru -1.59 1.66 -1.55; Ru 1.59 1.66 -1.55; Ru -1.57 1.66 1.61; Ru 1.57 1.66 1.61; Ti 0.00 -0.01 -2.94; Ti 0.00 0.03 2.98; Ti -3.02 0.09 0.06; Ti 3.02 0.09 0.07; Ti 0.00 3.04 0.02; Ti 0.00 -2.92 -1.49"}, "path": {"about": "Energies here are r²SCAN's with the quicker settings, over form A, which is the lowest with the final ones. These hops can be repeated without end, and each round advances the guest by 2.17 Å along [1 0 -1] on average.", "forms": {"A": {"energy, eV": 0.0, "form": "The guest is on a site of Ti, 0.02 Å from its centre. Empty site: Ti (4.3 Å from the guest)."}, "B": {"energy, eV": 0.01, "form": "The guest is on a site of Ti, 0.03 Å from its centre. Empty site: Ti (3.0 Å from the guest)."}}, "hops": [{"from": "A", "to": "B", "in which": "an atom of Ti moves 2.88 Å", "top, eV": 2.51}, {"from": "B", "to": "B", "in which": "the guest moves 3.01 Å", "top, eV": 2.5}, {"from": "B", "to": "A", "in which": "an atom of Ti moves 2.88 Å", "top, eV": 2.51}]}, "notes_on_the_results": {"doubts": ["In r²SCAN the guest and a vacancy on the Ti sites still repel by 0.26 eV when 5.31 Å apart. If that comes from the cell's size, that site's solution, binding and activation energies are off by up to as much.", "A host atom's hop limits the path, and atoms can take wrong sites well under its top. Cycles with two host atoms on wrong sites weren't tried, so the barrier is an upper bound."]}, "run_times": ["r²SCAN relaxation of the perfect supercell, in our DFT code (108 atoms): 68 s on 16 vCPUs (AMD EPYC).", "r²SCAN single points at the full cutoff, on the fine mesh with a search for lower electronic states, and on the coarse mesh, in our DFT code, 2 runs (107 to 108 atoms): 961 to 984 s each on 16 vCPUs (AMD EPYC).", "single points in PBEsol, RPBE, optB86b-vdW, in our DFT code, 2 runs (107 to 108 atoms): 192 to 217 s each on 8 vCPUs (AMD EPYC).", "relaxations of a reference crystal or molecule in each functional, in our DFT code, 8 runs (1 to 2 atoms): 6 to 14 s each on 8 vCPUs (AMD EPYC, Intel Xeon).", "a search for forms and paths with the learned potential PET-OMat-S 1.0, which only proposes structures (107 atoms): 416 s on 8 vCPUs (Intel Xeon).", "a stretch of the search for the lowest path, which is many r²SCAN relaxations and elastic bands, in our DFT code (107 atoms): 137 s on one H100.", "r²SCAN single points at the full cutoff, on the fine mesh with a search for lower electronic states, and on the coarse mesh, in our DFT code, 4 runs (107 to 108 atoms): 40 to 55 s each on one H100.", "single points in PBEsol, RPBE, optB86b-vdW, in our DFT code, 2 runs (107 to 108 atoms): 11 to 28 s each on one H100.", "a search for single sites' forms with the learned potential PET-OMat-S 1.0, which only proposes structures, 2 runs (107 to 108 atoms): 54 to 243 s each on 4 vCPUs (AMD EPYC).", "r²SCAN relaxations of one site, in our DFT code, 2 runs (107 to 108 atoms): 157 to 222 s each on 8 vCPUs (AMD EPYC, Intel Xeon Platinum 8488C)."]}